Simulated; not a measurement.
{"formula": "Ta2NbSe4S2", "space_group": "P3m1", "property": "a calculation that gave no result", "of": {"calculation": "magnetocrystalline anisotropy", "settings": {"functional": "r2SCAN", "self-consistent": false}}, "method": {"name": "magnetocrystalline anisotropy, for the crystal as relaxed in r²SCAN+rVV10", "program": "dft"}, "notes": ["The remaining notes are on the crystal's structure and ground state.", "The magnetic orders were compared without spin–orbit coupling, which is strong on Ta, and can change which is lowest.", "r²SCAN+rVV10 can give a metal moments that are too large, or that the real one lacks, and can choose the wrong order."], "caution": "The crystal's structure or ground state is in some doubt; see the notes after the results.", "structure": {"cell": {"a": 3.417, "c": 19.643}, "sites": [["Ta", "1a", 0, 0, 0], ["Ta", "1b", "1/3", "2/3", 0.3333], ["Nb", "1a", 0, 0, 0.6542], ["Se", "1a", 0, 0, 0.2477], ["Se", "1a", 0, 0, 0.4186], ["Se", "1b", "1/3", "2/3", 0.0856], ["Se", "1b", "1/3", "2/3", 0.9147], ["S", "1b", "1/3", "2/3", 0.576], ["S", "1b", "1/3", "2/3", 0.7322]], "relaxed_in": "r²SCAN+rVV10", "starting_structure": "a calculated one from the Alexandria database"}, "ground_state": {"method": "r²SCAN+rVV10", "program": "dft", "energy_above_hull_meV_per_atom": 37, "magnetic_order": "ferromagnetic", "kind_of_order_is_decided_in_this_method": false}, "notes_on_the_results": {"notes": ["The anisotropy is not settled, since the spins' response to spin–orbit coupling could not be solved.", "The remaining notes are on the crystal's structure and ground state.", "The magnetic order is undecided, since the lowest states are too close to rank with confidence."]}, "run_times": {"this_calculation": ["r²SCAN single point with force-theorem magnetic anisotropy, stopped by an error (9 atoms, 242 k-points, spin-polarised): 46 s on 16 vCPUs (AMD EPYC)."]}}